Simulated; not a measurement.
{"formula": "BaCu3InS4", "space_group": "Ama2", "property": "Seebeck coefficient against doping and temperature", "of": {"carriers": "holes"}, "method": {"name": "Boltzmann equation at a constant relaxation time, on r²SCAN's bands with spin–orbit coupling", "program": "The DFT code and BoltzTraP2 26.3.1", "known_error": "In our only tests with gaps over 1 eV in r²SCAN, on three oxides and TiCoSb, whose gaps reach 2.2 eV, it fell short of all 14 measured coefficients, typically by a third. Our checks add no k-points between the lines that a note describes, so a value can occasionally be off by several times what they show, above all where many bands cross near an edge, as in a supercell."}, "notes": ["Each mass is that of one parabolic band with as many holes and the same conductivity or Seebeck coefficient.", "While one sign of carrier conducts, the coefficient depends on how the relaxation time changes with energy, and not on its length. The second set of values has scattering in proportion to the density of states, which in doped crystals missed measurements by more, nearly always falling short, and sometimes had the wrong sign.", "The highest power factor is sought among the dopings of 10¹⁷ to 10²¹ per cm³ that give the coefficient the carriers' own sign, and leave the Fermi level within 0.5 eV of the gap.", "Doping only moves the Fermi level in the static crystal's bands, which is crude at 10²¹ per cm³. Phonon drag and polarons are left out, and whether the crystal can be so doped or so heated isn't calculated.", "The remaining notes are on the crystal's structure and ground state.", "r²SCAN puts Cu's and Ag's filled d levels too high, so such a compound's gap is typically 0.6 to 1.1 eV too narrow, and can close."], "caution": "Some of these results are doubtful; see the notes after them.", "structure": {"cell": {"a": 10.557, "b": 10.763, "c": 6.684}, "sites": [["Ba", "4a", 0, 0, 0], ["Cu", "4b", 0.25, 0.1126, 0.2976], ["Cu", "8c", 0.1234, 0.2136, 0.5879], ["In", "4b", 0.25, 0.3653, 0.0888], ["S", "4b", 0.25, 0.0754, 0.7508], ["S", "4b", 0.25, 0.4056, 0.7296], ["S", "8c", 0.0738, 0.248, 0.2547]], "relaxed_in": "r²SCAN", "starting_structure": "a calculated one from the Open Quantum Materials Database"}, "values": {"net_doping_per_cm3": [1e+18, 1e+19, 1e+20, 1e+21], "seebeck_coefficient_microvolt_per_K": {"300 K": [604, 407, 219, 62], "600 K": [688, 490, 293, 108], "900 K": [688, 529, 332, 139]}, "seebeck_coefficient_with_scattering_by_density_of_states_microvolt_per_K": {"300 K": [536, 340, 158, 32], "600 K": [633, 435, 241, 66], "900 K": [77, 472, 285, 96]}, "seebeck_coefficient_by_axis_microvolt_per_K": {"a": {"300 K": [606, 409, 221, 64], "600 K": [688, 490, 294, 106], "900 K": [708, 526, 328, 132]}, "b": {"300 K": [552, 354, 167, 72], "600 K": [672, 474, 284, 148], "900 K": [510, 566, 376, 213]}, "c": {"300 K": [613, 416, 223, 45], "600 K": [687, 489, 292, 111], "900 K": [595, 541, 345, 163]}}, "conductivity_over_relaxation_time_1e18_per_ohm_m_s": {"300 K": [0.025, 0.25, 2.4, 20], "600 K": [0.02, 0.2, 2.0, 16], "900 K": [0.017, 0.16, 1.6, 13]}, "conductivity_over_relaxation_time_by_axis_1e18_per_ohm_m_s": {"a": {"300 K": [0.064, 0.63, 6.2, 52], "600 K": [0.053, 0.53, 5.2, 43], "900 K": [0.042, 0.41, 4.1, 34]}, "b": {"300 K": [0.0034, 0.033, 0.28, 1.3], "600 K": [0.002, 0.02, 0.19, 1.4], "900 K": [0.002, 0.017, 0.16, 1.5]}, "c": {"300 K": [0.0074, 0.074, 0.74, 5.7], "600 K": [0.0061, 0.061, 0.6, 4.7], "900 K": [0.0054, 0.049, 0.49, 4.1]}}, "undoped_seebeck_coefficient_microvolt_per_K": {"600 K": -608, "900 K": -432}, "undoped_seebeck_coefficient_with_scattering_by_density_of_states_microvolt_per_K": {"600 K": -950, "900 K": -628}, "undoped_seebeck_coefficient_by_axis_microvolt_per_K": {"a": {"600 K": -200, "900 K": -162}, "b": {"600 K": -960, "900 K": -656}, "c": {"600 K": -905, "900 K": -625}}, "undoped_conductivity_over_relaxation_time_1e18_per_ohm_m_s": {"600 K": 9.5e-05, "900 K": 0.0068}, "undoped_conductivity_over_relaxation_time_by_axis_1e18_per_ohm_m_s": {"a": {"600 K": 0.00013, "900 K": 0.0088}, "b": {"600 K": 6.2e-05, "900 K": 0.0044}, "c": {"600 K": 9.9e-05, "900 K": 0.0072}}, "undoped_carriers_of_each_sign_per_cm3": {"600 K": 840000000000000.0, "900 K": 6.9e+16}, "fermi_level_below_the_valence_band_top_eV": {"300 K": [-0.11, -0.05, 0.01, 0.13], "600 K": [-0.29, -0.17, -0.05, 0.11], "900 K": [-0.49, -0.32, -0.13, 0.08]}, "conductivity_mass_in_electron_masses": {"300 K": [1.1, 1.1, 1.2, 1.4], "600 K": [1.4, 1.4, 1.4, 1.7], "900 K": [1.8, 1.8, 1.8, 2.1]}, "seebeck_mass_in_electron_masses": {"300 K": [2.4, 2.4, 2.4, 2.1], "600 K": [2.3, 2.3, 2.2, 2.0], "900 K": [2.0, 2.0, 2.0, 1.8]}, "highest_power_factor_over_relaxation_time_1e10_W_per_m_K2_s": {"300 K": 13, "600 K": 24, "900 K": 28}, "doping_at_that_power_factor_per_cm3": {"300 K": 3e+20, "600 K": 4e+20, "900 K": 6e+20}, "seebeck_coefficient_at_that_power_factor_microvolt_per_K": {"300 K": 146, "600 K": 176, "900 K": 186}, "gap_of_these_bands_eV": 1.15}, "ground_state": {"method": "r²SCAN", "program": "dft", "energy_above_hull_meV_per_atom": 12, "magnetic_order": "none"}, "notes_on_the_results": {"notes": ["The undoped crystal's own electrons and holes change the coefficient by 10 μV/K or more up to 10¹⁸ per cm³ at 900 K, and the second set's often at heavier doping and lower temperature too. Those values hang on the gap, and on giving electrons and holes the same relaxation time. r²SCAN usually makes a gap too narrow. HSE06 gives these bands a gap of 2.03 eV.", "The bands have a gap of 1.15 eV, against a gap of 1.15 eV without spin–orbit coupling.", "Within 0.3 eV of their top, the valence bands have maxima at the zone-boundary point k = (0, 1, 0) (one valley) and at a point near k = (0.14, 0, 0) (2 valleys, in one spin–orbit branch, 0.18 eV lower). Here k is in the reciprocal axes of the conventional cell. Valleys with a barrier of under 15 meV between them count as one. Where the coupling parts the spins, a valley that is named for a point may lie beside it. Where two bands cross, the interpolation can make the crossing look like a valley.", "The sums count the calculated bands' states within 1.2 eV of the band edges, with BoltzTraP2's limit on the Fermi function's argument (fd._FD_XMAX) set to 60. For the second set, our script finds the mean squared velocity at each energy in bins of 0.005 meV, on up to eight randomly shifted k-meshes.", "BoltzTraP2 interpolated the bands from 700 k-points that symmetry leaves distinct, and misses further points near the edges by about 1 meV. The crystal's lattice planes lie up to 10.6 Å apart, so each k-point near a band edge was put on a line of 12 across the zone, at right angles to those planes. As a check, the sums were repeated with lines of half as many, and with a Fourier series that is smoother from one line to the next, each time with other random shifts. That changes the given tables of Seebeck coefficients and conductivities by 2% or less, with a coefficient's size taken as at least 86 μV/K and at most 500.", "The undoped values hang on the gap, and the coefficient above all on the assumption that electrons and holes have the same relaxation time. At 600 and 900 K they hold only for a perfect crystal, since a real one's defects can outnumber so few carriers. At 300 K so few carriers cross the gap that they aren't given.", "The values without an axis are for grains of all orientations side by side. It can conduct under 5% as well along b as it does at best, so the coefficient there is of little use, and a few carriers of the other sign can set it."]}, "run_times": {"this_property": ["r²SCAN+SOC single point with band energies, 3 runs (18 atoms, 32 k-points): from 43 s (bands at 26 k-points) to 2.6 min (bands at 153 k-points) on 16 vCPUs (AMD EPYC), summing to 5.4 min.", "r²SCAN+SOC single point with band energies, 3 runs (18 atoms, 32 k-points): from 3.4 min (bands at 147 k-points) to 7.0 min (bands at 148 k-points) on 16 vCPUs (Intel Xeon), summing to 15 min.", "BoltzTraP2, band interpolation and Boltzmann transport, 3 runs (18 atoms, 28 bands): from 17 s (631 irreducible k-points) to 49 s (700 irreducible k-points) on 4 vCPUs (AMD EPYC), summing to 83 s.", "BoltzTraP2, band interpolation and search for valleys (18 atoms, 28 bands, 263 irreducible k-points): 2 s on 4 vCPUs (AMD EPYC).", "Together these used 5.6 vCPU-hours."]}}